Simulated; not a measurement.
{"guest": "Ta", "face": "Mo(321)", "about": "Ta in place of Mo, from the face inwards. That bears on whether it gathers at the face of a growing film of Mo, or is buried in it. The face was cut from the crystal with a = 3.15 Å. It has narrow (110) terraces, between close-packed steps.", "method": "Plane-wave PAW DFT in VASP 6.6.1, with its usual datasets at 450 eV. rev-vdW-DF2 made the structures, from the proposals of the learned potential PET-MAD. RPBE, BEEF-vdW and r²SCAN+rVV10 are single points on those, with all lengths scaled to each one's own lattice. The face is an ideal one, in a small cell with no other defect, and energies are electronic unless they say otherwise. The slab is Mo39, 9.9 Å thick with its lowest 12 atoms held, in a cell of 0.56 nm² by 23.6 Å. Its k-mesh is 3×3 for structures and 4×5 shifted for energies, which are extrapolated from a Gaussian smearing of 0.2 eV, and have a dipole correction. The slab's runs have no spin, and each state was tested for a magnet from one start in rev-vdW-DF2. Against rev-vdW-DF2's, lengths are +0.9% in RPBE, +0.6% in BEEF-vdW, +0.0% in r²SCAN+rVV10. The guest is counted from solid Ta, and the atom that it replaces from solid Mo.", "search": "One Mo atom was replaced in each of 4 of its planes. At each site, PET-MAD relaxed 32 starts up to 1.5 Å off the site, and DFT the lowest one or two that stayed within 2.4 Å of it and left the other atoms on theirs. Any structure in which whole planes of the film had slid was set aside, even if lower, since these values are for the unfaulted film. The guest may be lower between the atoms, on top of the face, or where a neighbour has filled the site, none of which is sought here, and nor is any barrier.", "known_errors": ["Our check against measurements, mostly quoted ones, had only lone atoms in pure metals, with no halogen and only two on a lattice site. It added the interstitials' zero-point energies. For the deepest H's energy against the enthalpy of solution in the bulk, in 14 cases (H), rev-vdW-DF2 was off by a mean 0.11 eV (24% of their mean size), and by 21% in the changes between them, which met our mark. The first figure is 42% in RPBE, 52% in BEEF-vdW and 23% in r²SCAN+rVV10. For the face's state against the deepest, beside the enthalpy of segregation, in 15 cases (C, S, Si and H), rev-vdW-DF2 was off by a mean 0.29 eV (23% of their mean size), and by 56% in the changes between them, which missed our mark. The first figure is 25% in RPBE, 25% in BEEF-vdW and 30% in r²SCAN+rVV10. Those on a lattice site were off by 0.70 eV (50%) and 0.75 eV (79%), against measurements that we had marked beforehand as weak.", "In random samples, the differences between a case's states and tops moved by a mean 0.01 eV (1% of their mean size) and at most 0.10 eV, in 174 cases, with two more k-points each way in rev-vdW-DF2. Lone atoms' formation energies then moved by a mean 0.01 eV (1% of their mean size) and at most 0.14 eV, in 171 cases. The Bader charges' grid wasn't tested.", "Our DFT code, a second code with its own datasets, differed on the energies between states and tops by a mean 0.02 eV (1% of their mean size) and at most 0.14 eV, in 122 cases, and in r²SCAN+rVV10 by a mean 0.02 eV (1% of their mean size) and at most 0.15 eV, in 122 cases. It didn't repeat the formation energies.", "On lattice sites, a larger slab moved those differences in rev-vdW-DF2 by a mean 0.11 eV (13% of their mean size) and at most 0.53 eV, in 18 cases, and the formation energies by a mean 0.09 eV (5% of their mean size) and at most 0.59 eV, in 20 cases.", "Between the atoms, a larger slab moved those differences in rev-vdW-DF2 by a mean 0.08 eV (4% of their mean size) and at most 0.37 eV, in 9 cases, and the formation energies by a mean 0.05 eV (4% of their mean size) and at most 0.20 eV, in 9 cases.", "With three times the starts, on the same potential, 1 of 119 states and 1 of 15 tops were new or over 0.05 eV lower."], "sites": [{"site_under_the_outermost_atoms_Å": 0.0, "the_guest_lies": "in the site", "formation_energy_eV": {"rev-vdW-DF2": -0.31, "RPBE": -0.26, "BEEF-vdW": -0.24, "r²SCAN+rVV10": -0.33, "range": "0.09 eV, 32% of their mean size", "signs": "agree"}, "energy_over_that_at_4.0_Å_eV": {"rev-vdW-DF2": 0.18, "RPBE": 0.23, "BEEF-vdW": 0.27, "r²SCAN+rVV10": 0.21, "range": "0.09 eV, 40% of their mean size", "signs": "agree"}, "in_rev-vdW-DF2": {"move_off_the_site_Å": 0.1, "height_over_the_clean_face's_outermost_atoms_Å": 0.1, "nearest_neighbours_Å": {"Mo": [2.62, 2.7, 2.72, 2.73, 2.75, 3.07, 3.08, 3.13]}, "bader_charge_e": 0.27, "largest_move_of_a_film_atom_Å": 0.03, "it_and_its_neighbours_Å": "Ta 0.00 0.00 0.10; Mo -0.86 -0.46 -2.34; Mo 0.95 1.98 -1.48; Mo -2.72 -0.01 0.00; Mo 0.90 -2.44 -0.73; Mo 2.74 -0.01 -0.01; Mo -1.78 1.97 -1.45; Mo 1.86 -0.45 -2.31; Mo -1.82 -2.41 -0.73"}}, {"site_under_the_outermost_atoms_Å": 0.7, "the_guest_lies": "in the site", "formation_energy_eV": {"rev-vdW-DF2": -0.47, "RPBE": -0.44, "BEEF-vdW": -0.43, "r²SCAN+rVV10": -0.52, "range": "0.09 eV, 19% of their mean size", "signs": "agree"}, "energy_over_that_at_4.0_Å_eV": {"rev-vdW-DF2": 0.03, "RPBE": 0.05, "BEEF-vdW": 0.07, "r²SCAN+rVV10": 0.02, "range": "0.05 eV, of values near zero", "signs": "too near zero to tell"}, "in_rev-vdW-DF2": {"move_off_the_site_Å": 0.11, "height_over_the_clean_face's_outermost_atoms_Å": -0.64, "nearest_neighbours_Å": {"Mo": [2.69, 2.71, 2.73, 2.75, 2.76, 2.78, 3.08, 3.12, 3.12, 3.17]}, "bader_charge_e": 0.44, "largest_move_of_a_film_atom_Å": 0.05, "it_and_its_neighbours_Å": "Ta 0.00 0.00 -0.64; Mo -0.83 -0.45 -3.16; Mo -0.88 2.48 0.02; Mo 0.97 -2.41 -1.48; Mo -2.75 0.03 -0.74; Mo 2.76 0.02 -0.74; Mo 0.98 1.98 -2.33; Mo -1.77 -2.39 -1.46; Mo 1.85 2.43 0.00; Mo -1.73 1.98 -2.32; Mo 1.89 -0.45 -3.14"}}, {"site_under_the_outermost_atoms_Å": 2.3, "the_guest_lies": "in the site", "formation_energy_eV": {"rev-vdW-DF2": -0.51, "RPBE": -0.5, "BEEF-vdW": -0.52, "r²SCAN+rVV10": -0.56, "range": "0.06 eV, 11% of their mean size", "signs": "agree"}, "energy_over_that_at_4.0_Å_eV": {"rev-vdW-DF2": -0.02, "RPBE": -0.01, "BEEF-vdW": -0.02, "r²SCAN+rVV10": -0.02, "range": "0.01 eV, of values near zero", "signs": "too near zero to tell"}, "in_rev-vdW-DF2": {"move_off_the_site_Å": 0.0, "height_over_the_clean_face's_outermost_atoms_Å": -2.33, "nearest_neighbours_Å": {"Mo": [2.61, 2.74, 2.75, 2.75, 2.75, 2.75, 2.75, 2.75, 3.01, 3.07, 3.13, 3.14, 3.15, 3.15]}, "bader_charge_e": 0.64, "largest_move_of_a_film_atom_Å": 0.1, "it_and_its_neighbours_Å": "Ta 0.00 0.00 -2.33; Mo 0.95 0.46 0.07; Mo -0.99 -1.98 -0.71; Mo 0.92 -2.45 -3.15; Mo 0.92 1.96 -4.01; Mo 2.75 0.00 -2.32; Mo -0.93 -0.49 -4.86; Mo -2.75 0.00 -2.32; Mo -0.94 2.42 -1.43; Mo -1.86 0.44 0.00; Mo 1.74 -1.95 -0.73; Mo 1.79 2.41 -1.43; Mo -1.81 -2.44 -3.14; Mo -1.82 1.95 -4.00; Mo 1.81 -0.49 -4.86"}}, {"site_under_the_outermost_atoms_Å": 4.0, "the_guest_lies": "in the site", "formation_energy_eV": {"rev-vdW-DF2": -0.5, "RPBE": -0.49, "BEEF-vdW": -0.5, "r²SCAN+rVV10": -0.54, "range": "0.05 eV, 10% of their mean size", "signs": "agree"}, "in_rev-vdW-DF2": {"move_off_the_site_Å": 0.01, "height_over_the_clean_face's_outermost_atoms_Å": -4.0, "nearest_neighbours_Å": {"Mo": [2.74, 2.74, 2.75, 2.75, 2.75, 2.75, 2.77, 2.8, 3.15, 3.16, 3.16, 3.17, 3.17, 3.19]}, "bader_charge_e": 0.52, "largest_move_of_a_film_atom_Å": 0.04, "it_and_its_neighbours_Å": "Ta 0.00 0.00 -4.00; Mo 0.89 1.95 -5.70; Mo -0.91 2.44 -3.13; Mo 0.90 -2.45 -4.86; Mo 2.75 0.00 -3.99; Mo -2.75 0.00 -4.00; Mo -0.91 -1.96 -2.30; Mo 0.88 0.48 -1.41; Mo -0.95 -0.49 -6.58; Mo 1.82 2.42 -3.14; Mo 1.82 -1.95 -2.31; Mo -1.84 -2.43 -4.85; Mo 1.78 -0.49 -6.57; Mo -1.85 1.93 -5.69; Mo -1.84 0.48 -1.44"}}], "run_times": ["rev-vdW-DF2 single points on a crystal at several volumes in VASP, 2 runs (1 atoms): 353 to 398 s each on 16 vCPUs (AMD EPYC).", "RPBE single points on a crystal at several volumes in VASP, 2 runs (1 atoms): 25 s each on 16 vCPUs (AMD EPYC).", "BEEF-vdW single points on a crystal at several volumes in VASP, 2 runs (1 atoms): 386 to 420 s each on 16 vCPUs (AMD EPYC).", "r²SCAN+rVV10 single points on a crystal at several volumes in VASP, 2 runs (1 atoms): 94 to 97 s each on 16 vCPUs (AMD EPYC).", "a search with the learned potential PET-MAD, 5 runs (39 atoms): 28 to 47 s each on 16 vCPUs (AMD EPYC, Intel Xeon).", "rev-vdW-DF2 relaxation of a slab in VASP, with the learned potential PET-MAD choosing the steps, 6 runs (39 atoms): 483 to 910 s each on 16 vCPUs (AMD EPYC, Intel Xeon).", "rev-vdW-DF2 single point on a slab in VASP, with Bader's charges by critic2, 5 runs (39 atoms): 462 to 779 s each on 16 vCPUs (AMD EPYC, Intel Xeon).", "RPBE, BEEF-vdW and r²SCAN+rVV10 single points on a slab in VASP, 5 runs (39 atoms): 1,969 to 3,189 s each on 16 vCPUs (AMD EPYC, Intel Xeon).", "rev-vdW-DF2 test for spin in VASP, 5 runs (39 atoms): 878 to 2,758 s each on 16 vCPUs (AMD EPYC, Intel Xeon)."]}